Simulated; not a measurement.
{"formula": "Hf2ZrPd9", "space_group": "P4/mmm", "property": "relaxed structure and formation energy", "method": {"name": "r²SCAN", "program": "dft", "known_error": "On alloys and other crystals with few anions or none in our tests, it missed measured formation enthalpies by 0.05 eV per atom and volumes by 1.5% on average. Its competing phases and elements may have used any of our builds. Put on one zero, their energies agreed within 0.13 meV per atom in nine of ten, but about one magnetic run in fifty ended in another state."}, "notes": ["A learned potential took the relaxation's first steps, and DFT finished it. No distortion of lower symmetry was looked for, except any that an order of spins or orbitals brings, so the crystal may be unstable against one.", "The values with spin–orbit coupling rest on a further run, with no atom moved. All the others leave it out.", "The hull is built from a list of measured and predicted phases of these elements, in the same method. Most of those were relaxed by a learned potential and then loosely by DFT, which in a few left the potential's cell as it was.", "In our tests the cohesive energies of 22 transition metals missed by 0.4 eV per atom on average, and a compound carries its elements' errors in proportion.", "The states at the Fermi level are averaged over about 0.1 eV.", "A label such as Pd1 counts that element's sites, in the structure's order.", "The formation energy is relative to hcp Hf, ω-Zr (lower in r²SCAN than its usual form) and fcc Pd (ferromagnetic in r²SCAN, unlike the real metal; the moments lower that metal by about 10 meV per Pd atom).", "Our list of phases has no other structure of this formula, so none was compared."], "structure": {"cell": {"a": 3.986, "c": 11.963}, "sites": [["Hf", "2g", 0, 0, 0.3335], ["Zr", "1a", 0, 0, 0], ["Pd", "1c", 0.5, 0.5, 0], ["Pd", "2e", 0, 0.5, 0.5], ["Pd", "2h", 0.5, 0.5, 0.3339], ["Pd", "4i", 0, 0.5, 0.1678]], "relaxed_in": "r²SCAN", "before_relaxation": {"source": "a calculated one from the Alexandria database", "space_group": "P4/mmm", "cell": {"a": 4.018, "c": 12.061}, "sites": [["Hf", "2g", 0, 0, 0.3336], ["Zr", "1a", 0, 0, 0], ["Pd", "1c", 0.5, 0.5, 0], ["Pd", "2e", 0, 0.5, 0.5], ["Pd", "2h", 0.5, 0.5, 0.3341], ["Pd", "4i", 0, 0.5, 0.1683]]}}, "values": {"formation_energy_eV_per_atom": -0.849, "energy_above_hull_meV_per_atom": 20, "cohesive_energy_eV_per_atom": 5.46, "band_gap_eV": 0.0, "states_at_fermi_level_per_eV_per_atom": 0.2, "unenhanced_sommerfeld_coefficient_mJ_per_K2_per_mol_of_atoms": 0.48, "density_g_per_cm3": 12.28, "volume_Å3_per_atom": 15.84, "magnetic_order": "none", "formation_energy_with_spin_orbit_eV_per_atom": -0.849, "band_gap_with_spin_orbit_eV": 0.0, "states_at_fermi_level_with_spin_orbit_per_eV_per_atom": 0.17, "dimensions_of_bonding": 3, "is_polar": false, "nearest_neighbours_Å": {"Hf–Pd": 2.81, "Pd–Pd": 2.81, "Zr–Pd": 2.82}, "neighbours": {"Hf": "12 Pd (4 at 2.81 and 8 at 2.82 Å) [cuboctahedron]", "Zr": "12 Pd (4 at 2.82 and 8 at 2.83 Å) [cuboctahedron]", "Pd1": "4 Zr at 2.82 Å and 8 Pd at 2.83 Å [cuboctahedron]", "Pd2": "8 Pd (4 at 2.81 and 4 at 2.82 Å) and 4 Hf at 2.82 Å [cuboctahedron]", "Pd3": "8 Pd at 2.81 Å and 4 Hf at 2.82 Å [cuboctahedron]", "Pd4": "2 Hf at 2.81 Å, 8 Pd (2 at 2.81, 4 at 2.82 and 2 at 2.83 Å) and 2 Zr at 2.83 Å [cuboctahedron]"}, "shortest_distances_of_other_pairs_Å": {"Hf–Hf": 3.98, "Zr–Zr": 3.99, "Hf–Zr": 3.99}, "lowest_mixture_of_other_formulas": [{"formula": "HfPd3", "space_group": "P6_3/mmc", "share_of_atoms": 0.667, "formation_energy_eV_per_atom": -0.881, "structure_is_from": "the Materials Project"}, {"formula": "ZrPd3", "space_group": "P6_3/mmc", "share_of_atoms": 0.333, "formation_energy_eV_per_atom": -0.847, "structure_is_from": "the Materials Project"}], "energy_above_that_mixture_meV_per_atom": 20}, "notes_on_the_results": {"notes": ["No lower state came from starting with parallel or opposed spins."]}, "run_times": {"relaxation_and_ground_state": ["The learned potential PET-MAD, first guess at the structure, which DFT may not use (12 atoms): 17 s on 4 vCPUs (AMD EPYC).", "r²SCAN single point, 9 runs (12 atoms): from 12 s (50 k-points, spin-polarised) to 25 s (486 k-points) on 4 vCPUs, summing to 2.6 min.", "r²SCAN single point, 3 runs (24 atoms, spin-polarised, light settings): from 12 s (98 k-points) to 27 s (128 k-points) on 16 vCPUs (AMD EPYC), summing to 54 s.", "r²SCAN relaxation (12 atoms, 196 k-points, 4 steps): 9 s on 16 vCPUs (AMD EPYC).", "r²SCAN single point with band energies (12 atoms, 256 k-points, bands at 126 k-points): 11 s on 16 vCPUs (AMD EPYC).", "r²SCAN single point with density of states (12 atoms, 150 k-points, 1,200-point k-mesh for the density of states): 13 s on 16 vCPUs (AMD EPYC).", "r²SCAN+SOC single point with density of states (12 atoms, 150 k-points, 1,200-point k-mesh for the density of states): 62 s on 16 vCPUs (Intel Xeon).", "Together these used 51 vCPU-minutes."]}}